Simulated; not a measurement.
{"formula": "Y3Mg3RhCuAu", "space_group": "P-6", "property": "electric field gradients and quadrupole couplings", "method": {"name": "r²SCAN", "program": "dft", "known_error": "These runs use's own PAW data, which differ from the ground state's."}, "notes": ["The gradients are for atoms at rest. Vzz is the tensor's principal value of largest size. A coupling is the size of eQVzz/h, for the isotope's tabulated quadrupole moment Q (Stone, IAEA, INDC(NDS)-0833, 2021).", "Spin–orbit coupling is left out, which can move the gradients at and beside Au. In our tests it moved some heavy elements' by next to nothing, and Bi's in Bi₂Se₃ by over half."], "caution": "Some of these results are doubtful; see the notes after them.", "structure": {"cell": {"a": 7.541, "c": 3.931}, "sites": [["Y", "3j", 0.3159, 0.0721, 0], ["Mg", "3k", 0.0901, 0.6648, 0.5], ["Rh", "1b", 0, 0, 0.5], ["Cu", "1c", "1/3", "2/3", 0], ["Au", "1f", "2/3", "1/3", 0.5]], "relaxed_in": "r²SCAN", "starting_structure": "a calculated one from the Open Quantum Materials Database"}, "values": {"sites": {"Y": {"Vzz_1e21_V_per_m2": 3.84, "asymmetry": 0.62}, "Mg": {"Vzz_1e21_V_per_m2": -0.35, "asymmetry": 0.15, "isotope": "25Mg", "quadrupole_coupling_size_MHz": 1.7, "highest_NQR_line_MHz": 0.509}, "Rh": {"Vzz_1e21_V_per_m2": 10.8, "asymmetry": 0.0}, "Cu": {"Vzz_1e21_V_per_m2": 0.78, "asymmetry": 0.0, "isotope": "63Cu", "quadrupole_coupling_size_MHz": 4.17, "highest_NQR_line_MHz": 2.09}, "Au": {"Vzz_1e21_V_per_m2": 17.5, "asymmetry": 0.0, "Vzz_axis": "along c", "isotope": "197Au", "quadrupole_coupling_size_MHz": 232, "highest_NQR_line_MHz": 116}}}, "ground_state": {"method": "r²SCAN", "program": "dft", "energy_above_hull_meV_per_atom": 0, "magnetic_order": "none"}, "notes_on_the_results": {"notes": ["By Löwdin's projections in the DFT code, Au's d orbitals hold 9.65 electrons, and dxy + dx²−y² − (dxz + dyz)/2 − dz² is 0.00, with z along the axis of Vzz. These counts move charge from anions to cations, so they compare only between sites with like neighbours, and to about 0.03 electron. A positive imbalance makes Vzz more positive, but uneven p orbitals, which aren't counted, often outweigh it.", "The gradient at Au is less sure than the known error says. Those of linear gold(I) were 11 to 38% too small, and those of square-planar gold(III) up to 1.9 mm/s off, most of all where the measured one is near zero.", "At Y, Mg, Rh and Cu, a coarser mesh of k-points may change the gradient by up to a quarter, or by 0.04 × 10²¹ V/m² where it is small."]}, "run_times": {"this_property": ["r²SCAN single point with electric field gradients (9 atoms, 2,541 k-points): 4.0 min on 4 vCPUs (Intel Xeon).", "r²SCAN single point with electric field gradients on a coarser k-mesh as a check (9 atoms, 1,200 k-points): 98 s on 4 vCPUs (Intel Xeon).", "r²SCAN single point (9 atoms, 588 k-points): 37 s on 4 vCPUs (AMD EPYC).", "Together these used 25 vCPU-minutes."]}}